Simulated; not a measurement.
{"formula": "Ba2Ga", "space_group": "Pnma", "property": "relaxed structure and formation energy", "method": {"name": "r²SCAN", "program": "dft", "known_error": "On alloys and other crystals with few anions or none in our tests, it missed measured formation enthalpies by 0.05 eV per atom and volumes by 1.5% on average. Its competing phases and elements may have used any of our builds. Put on one zero, their energies agreed within 0.13 meV per atom in nine of ten, but about one magnetic run in fifty ended in another state."}, "notes": ["A learned potential took the relaxation's first steps, and DFT finished it. No distortion of lower symmetry was looked for, except any that an order of spins or orbitals brings, so the crystal may be unstable against one.", "The hull is built from a list of measured and predicted phases of these elements, in the same method. Most of those were relaxed by a learned potential and then loosely by DFT, which in a few left the potential's cell as it was.", "The states at the Fermi level are averaged over about 0.1 eV.", "A label such as Ba1 counts that element's sites, in the structure's order.", "The formation energy is relative to bcc Ba and α-Ga."], "caution": "Some of these results are doubtful; see the notes after them.", "values": {"formation_energy_eV_per_atom": -0.312, "energy_above_hull_meV_per_atom": 23, "cohesive_energy_eV_per_atom": 2.62, "band_gap_eV": 0.0, "states_at_fermi_level_per_eV_per_atom": 1.08, "unenhanced_sommerfeld_coefficient_mJ_per_K2_per_mol_of_atoms": 2.55, "density_g_per_cm3": 4.68, "volume_Å3_per_atom": 40.77, "magnetic_order": "antiferromagnetic", "kind_of_order_is_decided_in_this_method": false, "net_moment_μB_per_formula_unit": 0.0, "dimensions_of_bonding": 3, "is_polar": false, "nearest_neighbours_Å": {"Ba–Ga": 3.37}, "neighbours": {"Ba1": "5 Ga (1 at 3.50, 2 at 3.63 and 2 at 4.16 Å) and 8 Ba at 4.02 to 4.40 Å", "Ba2": "4 Ga (1 at 3.37, 1 at 3.40 and 2 at 3.52 Å) and 8 Ba at 4.02 to 4.40 Å", "Ga": "9 Ba (7 at 3.37 to 3.63 and 2 at 4.16 Å)"}, "lowest_mixture_of_other_formulas": [{"formula": "Ba8Ga7", "space_group": "P2_13", "share_of_atoms": 0.714, "formation_energy_eV_per_atom": -0.468, "structure_is_from": "the Materials Project"}, {"formula": "Ba", "share_of_atoms": 0.286}], "energy_above_that_mixture_meV_per_atom": 23}, "structure": {"cell": {"a": 8.248, "b": 5.656, "c": 10.486}, "sites": [["Ba", "4c", 0.0137, 0.25, 0.1773], ["Ba", "4c", 0.1541, 0.25, 0.5822], ["Ga", "4c", 0.2461, 0.25, 0.8978]], "relaxed_in": "r²SCAN", "before_relaxation": {"source": "a calculated one from the Alexandria database", "space_group": "Pnma", "cell": {"a": 8.184, "b": 5.72, "c": 10.557}, "sites": [["Ba", "4c", 0.0147, 0.25, 0.1809], ["Ba", "4c", 0.1607, 0.25, 0.5795], ["Ga", "4c", 0.2397, 0.25, 0.8974]]}}, "notes_on_the_results": {"notes": ["Learned potentials relaxed some other structures of this formula and put them higher, and DFT didn't calculate them, so one may still be lower. The nearest are in space groups I4/mmm and P-62c, and are estimated to lie about 20 and 30 meV per atom higher.", "The relaxed crystal is itself among the listed phases, one built by analogy with a form of Ba₂In.", "The magnetic order is undecided, since the lowest states are too close to rank with confidence. DFT often gives a metal weak moments that the real one lacks, so this one's may not be real.", "In its magnetic order, a distortion strains the crystal by up to 0.3%, which is averaged out in the structure that is given."]}, "run_times": {"relaxation_and_ground_state": ["The learned potential PET-MAD, first guess at the structure, which DFT may not use (12 atoms): 13 s on 4 vCPUs (Intel Xeon).", "r²SCAN single point, 2 runs (12 atoms): 28 s (96 k-points, light settings) and 78 s (24 k-points, spin-polarised) on 4 vCPUs (Intel Xeon).", "r²SCAN single point, 12 runs (spin-polarised, light settings): from 10 s to 84 s (both of those: 12 atoms, 96 k-points) on 16 vCPUs, summing to 5.5 min.", "r²SCAN relaxation, 5 runs (spin-polarised): from 20 s (12 atoms, 180 k-points, 2 steps) to 4.2 min (24 atoms, 90 k-points, 6 steps) on 16 vCPUs, summing to 7.6 min.", "r²SCAN single point with band energies (24 atoms, 90 k-points, bands at 98 k-points, spin-polarised): 2.6 min on 16 vCPUs (Intel Xeon).", "Together these used 4.3 vCPU-hours."]}}